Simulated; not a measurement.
{"formula": "MnNiPtAl", "space_group": "I-4m2", "property": "Bader charges", "method": {"name": "r²SCAN, with Bader's analysis of the density", "program": "our DFT code", "known_error": "In our tests on over 100 crystals, our DFT code's and VASP's mean charges of an element differed by 0.01 e in the median, and by about 0.3 e at most, in perchlorates, where our DFT code's match a calculation with all the electrons."}, "notes": ["A Bader charge is not an oxidation state: in a salt it's usually smaller, and in an alloy it also counts how the atoms share the space.", "Our own script averages the atoms' charges, and gives any maximum of the density on a bond between two like atoms of a non-metal or metalloid to those atoms.", "Electrons between the atoms, as in an electride, count as an atom's unless the density has a maximum there.", "The values leave out spin–orbit coupling.", "The remaining notes are on the crystal's structure and ground state.", "r²SCAN can give a metal moments that are too large, or that the real one lacks, and can choose the wrong order."], "values": {"mean_charges_e": {"Mn": 0.78, "Ni": -0.46, "Pt": -2.24, "Al": 1.93}, "mean_basin_volumes_Å3": {"Mn": 10.4, "Ni": 13.6, "Pt": 23.6, "Al": 5.9}}, "structure": {"cell": {"a": 3.977, "c": 6.768}, "sites": [["Mn", "2a", 0, 0, 0], ["Ni", "2c", 0, 0.5, 0.25], ["Pt", "2d", 0, 0.5, 0.75], ["Al", "2b", 0, 0, 0.5]], "relaxed_in": "r²SCAN", "starting_structure": "a calculated one from the Alexandria database"}, "ground_state": {"method": "r²SCAN", "program": "our DFT code", "energy_above_hull_meV_per_atom": 6, "magnetic_order": "ferromagnetic"}, "run_times": {"this_property": ["Our DFT code, r²SCAN single point with Bader charges (4 atoms, 3,888 k-points, spin-polarised): 1.8 min on 4 vCPUs (AMD EPYC)."]}}